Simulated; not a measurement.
{"step": "NiCl2* → NiCl* + Cl*", "face": "NiAl(110)", "about": "Part of a network of reactions for the thermal atomic layer deposition of NiAl on itself. The slab was cut from the crystal at rev-vdW-DF2's lattice (a = 2.881 Å), and is 6.2 Å thick, with its lowest 50% of atoms held and Al and Ni outermost. In rev-vdW-DF2 it had the lowest surface energy of 8 endings of 5 low-index faces that aren't polar, each in its smallest cell, at chemical potentials midway between those of the film's equilibria with its two neighbouring solids. In rev-vdW-DF2's tests of this slab with Cl, CO and an adatom, a finer k-mesh than the energies' moved an energy of adsorption by up to 0.02 eV (1.2%), a wider cell (where the site was the same) by 0.01 eV (1.1%), and more held layers by 0.04 eV (2.9%), where the percentages are of those energies' mean size.", "method": "Plane-wave PAW DFT in our DFT code. rev-vdW-DF2 made the structures and vibrations, from starts that learned potentials proposed, and r²SCAN+rVV10, optB88-vdW and RPBE are single points on those structures. optB88-vdW is close kin to rev-vdW-DF2, so their agreement shows little, and RPBE has no dispersion, so it binds large fragments too weakly. A star marks what is adsorbed. Each fragment is alone in its cell on a clean face, where a film that grows is crowded and rough. Energies are electronic, with no zero-point energy unless they say so. The slab is Al32Ni32, with its lowest 32 atoms held, in a cell of 0.94 nm² by 22.5 Å, with a dipole correction. Its k-mesh is 2×2 shifted for structures and 3×3 for energies, which are extrapolated from a Gaussian smearing of 0.2 eV. Each energy had a search for lower electronic states. rev-vdW-DF2's also tested for a magnet, and the other methods have spin only where it found one. Wavenumbers are with the slab held still, so by the reduced mass the stretch of a bond to one of its atoms is too low, by up to about half where that atom is much the lighter. Reactants and products are each at their lowest found, and apart, from runs that aren't among those timed here. For a metal complex that any cycle doses, a whole silane, H2, O2, O3 and N2O, that is only among the forms in which it lands from the gas. Free molecules and solids were relaxed in rev-vdW-DF2 too, in cells and meshes of their own, and each method has one cutoff for them and the slab. Atoms count as bonded within 1.22 times the sum of their covalent radii plus 0.1 Å, and hollows of different stacking aren't told apart.", "search": "The learned potential PET-MAD began 18 scans and 40 guesses with the bonds half made, and refined the lowest, which it also tried at 24 other places. Another learned potential climbed from 32 copies of the lowest tops. DFT tried 3 of the lowest paths, and a lower one may exist. Moves between sites and conformers are taken to be faster than the step. One calculator jumped between all these structures, which is the likely cause of any warning on its trajectory's energy.", "known_errors": ["Against 15 barriers of small molecules on Ru, Rh, Ir and NiAl, derived from measurements (three are those of functionals that match molecular beams, one of them RPBE), the mean absolute error was 0.41 eV (46% of the mean size) in rev-vdW-DF2, 0.50 (55%) in r²SCAN+rVV10, 0.35 (39%) in optB88-vdW and 0.16 (18%) in RPBE. On average rev-vdW-DF2 put the 7 from the gas 0.56 eV (77%) too low, the 5 splittings on the surface 0.29 eV (31%) too low and the 3 recombinations 0.28 eV (22%) too high. In rev-vdW-DF2, 29 differences between them of over 0.2 eV (0.87 on average) were 58% off, and 86% had the right sign. So rev-vdW-DF2 missed our pass mark (0.2 eV and 25%, with differences under 50% off and 85% right in sign). RPBE met it. Trends between faces are barely tested. No measured case had a halogen, a precursor or a large ligand, or was on Mo or a silicide.", "In all 26 whole reactions that were checked against tabulated enthalpies (of metal halides, carbonyls and RuO₄), all four methods put the way from the gaseous precursor to the film too far uphill, by a mean 1.6 to 1.9 eV a molecule (47% to 57% of the mean size). Their spread doesn't show this error, and how it's shared among the steps is unknown.", "A random 162 steps were searched again on PET-MAD alone, about three times as hard and from another seed. In rev-vdW-DF2 its top was over 0.1 eV lower (about 14% of a typical barrier) in 24, and that much higher in 11. Only 10 of the lower ones were converged saddles that lead to the products, and those were at most 0.5 eV lower.", "As a test of the program alone, VASP made r²SCAN+rVV10 single points on the same structures for 1099 steps of smaller fragments without spin. Its barriers differed from our DFT code's by a mean 0.004 eV (0.6% of their mean size), and by at most 0.03."], "outcome": "The top is a saddle that was converged on DFT's forces, with a negative curvature along its mode. DFT relaxations from its two sides gave the structures before and after it. Those could stop at 0.05 eV/Å, so either may be a shelf and no true minimum.", "top_above_the_reactants_eV": {"rev-vdW-DF2": 0.23, "r²SCAN+rVV10": 0.2, "optB88-vdW": 0.23, "RPBE": 0.37, "range": "0.17 eV, 66% of their mean size (0.03 eV without RPBE)"}, "top_above_the_free_molecule_eV": {"rev-vdW-DF2": -2.87, "r²SCAN+rVV10": -2.56, "optB88-vdW": -2.86, "RPBE": -1.63, "range": "1.24 eV, 50% of their mean size (0.31 eV without RPBE)", "signs": "agree"}, "reaction_energy_eV": {"rev-vdW-DF2": 0.14, "r²SCAN+rVV10": 0.11, "optB88-vdW": 0.15, "RPBE": 0.25, "range": "0.14 eV, 86% of their mean size (0.04 eV without RPBE)", "signs": "agree"}, "rates": {"about": "By transition-state theory, at kT/h over the highest in free energy of the top and the two sides, with no tunnelling, diffusion or count of equivalent paths. Where two fragments meet, a constant is per site, and is to be multiplied by both coverages. The adsorbate's atoms vibrate harmonically on a rigid slab, with imaginary modes and those under 50 cm⁻¹ raised to that, which understates the entropy of what is loosely bound.", "°C": [200, 300, 400], "forward": {"rev-vdW-DF2_zero_point_change_to_the_top_eV": -0.01, "rev-vdW-DF2_prefactor_over_the_top_at_300_°C_per_s": "1.4e+12", "log10_rate_constant_per_s": {"rev-vdW-DF2": [9.8, 10.2, 10.5], "r²SCAN+rVV10": [10.1, 10.4, 10.7], "optB88-vdW": [9.8, 10.2, 10.5], "RPBE": [8.3, 9.0, 9.5], "range": [1.8, 1.4, 1.2], "range_without_RPBE": [0.3, 0.2, 0.2]}}, "backward": {"rev-vdW-DF2_zero_point_change_to_the_top_eV": 0.0, "rev-vdW-DF2_prefactor_over_the_top_at_300_°C_per_s": "1.6e+12", "log10_rate_constant_per_s": {"rev-vdW-DF2": [11.3, 11.5, 11.6], "r²SCAN+rVV10": [11.3, 11.5, 11.6], "optB88-vdW": [11.4, 11.5, 11.7], "RPBE": [11.0, 11.2, 11.4], "range": [0.4, 0.3, 0.3], "range_without_RPBE": [0.1, 0.0, 0.1]}}, "from_the_gas": {"about": "Of an ideal gas that is trapped at every collision, and then either leaves or takes this step, on 15 sites a nm².", "collisions_per_site_and_s_at_10_Pa": [7100.0, 6400.0, 5900.0], "log10_chance_per_collision": {"rev-vdW-DF2": [0.0, 0.0, 0.0], "r²SCAN+rVV10": [0.0, 0.0, 0.0], "optB88-vdW": [0.0, 0.0, 0.0], "RPBE": [0.0, 0.0, 0.0], "range": [0.0, 0.0, 0.0], "range_without_RPBE": [0.0, 0.0, 0.0]}}}, "in_rev-vdW-DF2": {"apart": {"NiCl2*": "Ni to 2 Al and 2 Ni; Cl to 1 Al (×2)", "NiCl*": "Ni to 2 Al and 2 Ni; Cl to 1 Al", "Cl*": "Cl to 1 Al and 2 Ni"}, "along_the_path": {"before": {"eV_against_the_top_on_the_structures_mesh": -0.14, "parting_Ni1–Cl3_Å": 2.3, "bonded": "Ni to 2 Al and 2 Ni; Cl to 1 Al (×2)"}, "top": {"eV_against_the_top_on_the_structures_mesh": 0.0, "parting_Ni1–Cl3_Å": 2.93, "bonded": "Ni to 2 Al and 2 Ni; Cl to 1 Al; Cl to 1 Al and 1 Ni"}, "after": {"eV_against_the_top_on_the_structures_mesh": -0.01, "parting_Ni1–Cl3_Å": 3.31, "bonded": "Ni to 2 Al and 2 Ni; Cl to 1 Al; Cl to 1 Al and 1 Ni"}}, "at_the_top": {"bonds_to_the_slab_Å": {"Ni1–Ni(s)": [2.31, 2.35], "Ni1–Al(s)": [2.4, 2.45], "Cl2–Al(s)": [2.38], "Cl3–Al(s)": [2.33], "Cl3–Ni(s)": [2.44]}, "own_bonds_Å": {"Ni1–Cl2": 2.22}, "bader_charge_e": -1.75, "bader_charges_e": {"Ni1": -0.39, "Cl2": -0.68, "Cl3": -0.68}, "work_function_eV": {"clean": 4.89, "with_it": 5.12}, "d_band_centre_of_the_bonded_atoms_when_clean_eV": -1.53, "largest_move_of_a_slab_atom_Å": 0.27, "wavenumbers_cm-1": "19i 63 95 111 142 150 187 217 296", "structure_Å": "Ni1 0.00 0.00 1.45; Cl2 1.58 -1.09 2.57; Cl3 -2.20 -1.88 1.90; Al(s) -1.58 1.12 0.04; Al(s) 1.70 -1.25 0.20; Ni(s) 1.04 1.29 -0.16; Ni(s) -0.90 -1.49 -0.13; Al(s) -3.41 -1.21 0.02"}}, "run_times": ["a search for a fragment's poses with the learned potential PET-MAD (67 atoms): 563 s on 16 vCPUs (AMD EPYC).", "a search for a step's saddles with the learned potential PET-MAD (67 atoms): 352 s on 16 vCPUs (AMD EPYC).", "rev-vdW-DF2 search for a saddle and its ends in our DFT code, with the learned potential PET-MAD choosing the steps (67 atoms): 505 s on 16 vCPUs (AMD EPYC).", "rev-vdW-DF2 relaxation of a slab in our DFT code (64 atoms): 23 s on 16 vCPUs (AMD EPYC).", "rev-vdW-DF2 single point on a slab in our DFT code, with a search for lower electronic states, 3 runs (64 to 67 atoms): 11 to 208 s each on 16 vCPUs (AMD EPYC).", "r²SCAN+rVV10 single point on a slab in our DFT code, with a search for lower electronic states, 2 runs (64 to 67 atoms): 71 to 113 s each on 16 vCPUs (AMD EPYC).", "optB88-vdW single point on a slab in our DFT code, with a search for lower electronic states, 2 runs (64 to 67 atoms): 18 to 41 s each on 16 vCPUs (AMD EPYC).", "RPBE single point on a slab in our DFT code, with a search for lower electronic states, 2 runs (64 to 67 atoms): 17 to 38 s each on 16 vCPUs (AMD EPYC).", "searches for saddles and their ends with a learned potential, and not DFT (67 atoms): 17 s on one shared H100.", "rev-vdW-DF2 force constants of an adsorbate by finite differences in our DFT code (67 atoms): 199 s on 16 vCPUs (AMD EPYC)."]}